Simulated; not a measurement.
{"formula": "ThNiSn", "space_group": "F-43m", "property": "core-level shift in X-ray photoemission", "of": {"line": "Sn 3d", "reference": "white tin, in space group 141"}, "method": {"name": "r²SCAN without spin–orbit coupling, with a core electron taken out of one atom in a supercell of 24 atoms, and the valence electrons relaxed (ΔSCF). Our own script subtracts the reference crystal's result", "program": "VASP 6.6.1, with our DFT code and pydefect 0.10.1 for a charged supercell's images", "known_error": "In our tests on 31 lines of mostly covalent crystals with a gap and no oxygen or halogen, it missed the measured shifts by 0.3 eV on average, usually too high, and by about 0.9 in diamond, AlN and ZnS, while in ionic oxides most shifts were about 1 eV too high."}, "notes": ["The hole leaves the supercell charged. The screening part includes a correction of +0.10 eV for its periodic images, with the electrons' permittivity of 25.6 that our DFT code gives in r²SCAN.", "Counted from the valence band's top, as the known error's measurements of such crystals are too, a shift tells as much of that top as of the atom's charge. Counted from the Fermi level, as most spectra are, the line would lie higher by up to that top's real distance from the conduction band. The top is r²SCAN's, whose error differs between kinds of state, so a small shift between two crystals with unlike tops may be the functional's.", "A positive shift is a higher binding energy than the reference's. The initial-state part is from the level's depth in the ground state, and the screening part is positive where the hole is screened less well than in the reference. Satellites, vibrations and surfaces are left out.", "The level's depth is from the crystal's own cell, and the screening part from two runs of the supercell with the same settings, with the hole and without. There the hole's atom is a species of its own, and the others may have softer PAW files.", "The reference was calculated at its measured structure.", "The remaining notes are on the crystal's structure and ground state.", "The ground state's two gaps alone don't show whether spin–orbit coupling has inverted the bands.", "In an intermetallic compound, boride, carbide or silicide of a transition metal, the gap in r²SCAN can be too wide as well as too narrow.", "With spin–orbit coupling a gap in r²SCAN is usually too narrow, unless the bands are inverted, so it needn't be nearer the real one than the gap without."], "caution": "The crystal's structure or ground state is in some doubt; see the notes after the results.", "structure": {"cell": {"a": 6.561}, "sites": [["Th", "4a", 0, 0, 0], ["Ni", "4c", 0.25, 0.25, 0.25], ["Sn", "4b", 0.5, 0.5, 0.5]], "relaxed_in": "r²SCAN", "starting_structure": "a measured one from the Crystallography Open Database"}, "values": {"binding_energy_from_the_valence_band_top_eV": 484.14, "binding_energy_shift_eV": -0.76, "initial_state_part_eV": -1.01, "screening_part_eV": 0.26, "counted_from": "the valence band's top", "reference_counted_from": "the Fermi level"}, "ground_state": {"method": "r²SCAN", "program": "our DFT code", "energy_above_hull_meV_per_atom": 0, "magnetic_order": "none"}, "notes_on_the_results": {"notes": ["The remaining notes are on the crystal's structure and ground state.", "Learned potentials relaxed some other structures of this formula and put them higher, and DFT didn't calculate them, so one may still be lower."]}, "run_times": {"this_property": ["Our DFT code, r²SCAN DFPT permittivity and Born charges with their ground state (3 atoms, 432 k-points, 1,024-point k-mesh for the density and further k-points of its own for the field's response): 40 s on 4 vCPUs (Intel Xeon).", "pydefect, image-charge correction: 1 s on 4 vCPUs (Intel Xeon).", "Its runs, timed or not, include those on its reference."]}}